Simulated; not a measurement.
{"formula": "SrAu8Bi3", "space_group": "P3m1", "property": "electric field gradients and quadrupole couplings", "method": {"name": "r²SCAN", "program": "dft", "known_error": "In our tests on 74 crystals, 83 quadrupole couplings of various elements lay typically 10% from the measured ones, and within 25% four times in five, though small ones can be far off."}, "notes": ["Spin–orbit coupling is left out, which can move the gradients at and beside Au and Bi. In our tests it moved some heavy elements' by next to nothing, and Bi's in Bi₂Se₃ by over half."], "caution": "Some of these results are doubtful; see the notes after them.", "values": {"sites": null}, "structure": {"cell": {"a": 5.717, "c": 9.331}, "sites": [["Sr", "1a", 0, 0, 0], ["Au", "1b", "1/3", "2/3", 0.066], ["Au", "1b", "1/3", "2/3", 0.5688], ["Au", "3d", 0.165, 0.835, 0.3147], ["Au", "3d", 0.5023, 0.4977, 0.821], ["Bi", "1a", 0, 0, 0.599], ["Bi", "1c", "2/3", "1/3", 0.1529], ["Bi", "1c", "2/3", "1/3", 0.534]], "relaxed_in": "r²SCAN", "starting_structure": "a calculated one from the Alexandria database"}, "ground_state": {"method": "r²SCAN", "program": "dft", "energy_above_hull_meV_per_atom": 53, "magnetic_order": "none"}, "notes_on_the_results": {"notes": ["The gradients are for atoms at rest. Vzz is the tensor's principal value of largest size, in 10²¹ V/m², and η its asymmetry. C_Q is the size of eQVzz/h, for ²⁰⁹Bi, which has spin 9/2 and Q = −422 mb (arXiv:2503.19488). A site's number counts its element's sites in the structure's order. None is given as a value, since a gradient at Bi didn't settle.", "At Bi1, Vzz = −18.0 along c and η = 0, so ²⁰⁹Bi has C_Q = 183 MHz and its highest NQR line at 30.5 MHz.", "At Bi2, Vzz = +15.2 along c (towards a neighbouring Bi) and η = 0, so ²⁰⁹Bi has C_Q = 155 MHz and its highest NQR line at 25.9 MHz.", "The gradient at Bi3 didn't settle, since its Vzz of about +0.47 changes by 0.21 on a coarser mesh of k-points.", "By Löwdin's projections, Bi1's p orbital along the axis of Vzz holds 1.19 electrons, and the two across it 1.05 each on average; Bi2's p orbital along the axis of Vzz holds 1.06 electrons, and the two across it 1.15 each on average. These counts move charge from anions to cations, so they compare only between sites with like neighbours, and to about 0.03 electron. In our tests an imbalance of under 0.2 electron followed the gradient poorly.", "Vzz at other sites: Sr −0.27, Au1 −23.2, Au2 −20.8, Au3 −21.4, Au4 −23.5.", "At another element's site that isn't called unsure, a coarser mesh of k-points may change the gradient by up to a quarter, or by 0.04 × 10²¹ V/m² where it is small.", "The remaining notes are on the crystal's structure and ground state.", "Another structure of this formula, one from Alexandria in space group R3m, lies 16 meV per atom below the crystal.", "Spin–orbit coupling takes the ground state's density of states at the Fermi level from 0.21 to 0.27 per eV per atom."]}, "run_times": {"this_property": ["r²SCAN single point with electric field gradients (12 atoms, 847 k-points, 800 eV cutoff): 94 s on 16 vCPUs (Intel Xeon).", "r²SCAN single point with electric field gradients (12 atoms, 450 k-points, 800 eV cutoff): 2.5 min on 4 vCPUs (Intel Xeon).", "r²SCAN single point (12 atoms, 450 k-points): 2.2 min on 4 vCPUs (Intel Xeon).", "Together these used 44 vCPU-minutes."]}}